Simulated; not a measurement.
{"property": "capture of carriers at a defect's level", "host": "diamond", "formula": "C", "space_group": "Fd-3m", "defect": "Mn on a site of C", "symbol": "Mn_C", "level": "(+1/0)", "series": ["Capture at the levels of Mn_C in diamond", "Capture at the (+1/0) level of Mn_C in diamond, alone and with a neighbouring defect", "Capture at the (+1/0) level of defects on a site of C in diamond", "Capture at the (+1/0) level of Mn on a group-IV site, in several hosts"], "method": "Every value is calculated by DFT, and not measured, in our plane-wave PAW DFT code. Each is under its method's name: the screened hybrid HSE06; DD-r²SCAN, which is r²SCAN with a share of 1/ε∞ = 0.173 of unscreened exact exchange; the middle-range hybrid HISS; or plain r²SCAN, whose gap is too narrow. The cell has 216 sites, on r²SCAN's lattice, with a shifted 2×2×2 k-mesh and smooth cutoffs centred on 390 eV (HSE06 and HISS) and 480 eV (DD-r²SCAN and r²SCAN). Each charge's start came from a search of many sites, shapes and spins in r²SCAN and HSE06. HSE06 relaxed those starts. To find two states that a downhill path joins, one charge's structure is then given the other charge and relaxed. Each method relaxed both states at those spins, and followed each along the line through the minima, with closed shells kept unpolarised. Lower electronic states were searched for at both minima's structures, and not at the other points. The points take a looser SCF tolerance than the default, which moved a test's energy by under 0.2 meV. Where the carrier leaves its orbital on the defect, the difference of the two curves is extended as a straight line. Levels have Kumagai and Oba's correction (Phys. Rev. B 89, 195205), and count from that method's own band edges. Cross-sections follow Alkauskas, Yan and Van de Walle (Phys. Rev. B 90, 075202), on each method's anharmonic curves. All take HSE06's electron–phonon coupling with the bands within 26 meV of the edge, uncorrected for the cell's charge, and a point charge's Sommerfeld factor at HSE06's harmonic mean mass. That analysis is by our own code. There is no spin–orbit coupling, dispersion term, vibrational entropy or narrowing of the gap by vibrations.", "lab_check": {"result": "This kind missed most of the marks that were set before it was compared with measurements. Only its levels passed. The figures are HSE06's, mostly for Si, Ge and GaN, and no gate oxide or silicon nitride was checked.", "levels": "Passed in HSE06 and DD-r²SCAN, and missed in the other two. 55 of 57 were found, and missed by 0.13 eV on average (10% of the gap), and by up to 0.67. DD-r²SCAN's missed by 0.13, HISS's by 0.18 and r²SCAN's by 0.28. Differences within a host missed by 0.14 eV, which is 90% of their mean size, though those over 0.2 eV had the right sign in 93% of pairs. The only three in oxides (Ga₂O₃ and ZnO) were all about 0.4 eV too shallow (34 to 71% of their depth). HSE06's gaps of GaN and AlN are 8% too narrow, and the other hybrids' 5 to 16% too wide. Oxides' gaps may be further off.", "relaxation_energies": "Missed. 20 were too large by 0.17 eV on average (53% of the measured mean), as an offset and not a factor, and the other hybrids' were larger still. In GaN about 0.07 eV of that comes from how the measured ones are defined. Changes within a host were good to 28%, and those over 0.1 eV had the right sign in 96% of pairs. Ten phonon energies were 37% too low, largely as they leave out the ions beyond the cell.", "light": "Missed. All 16 energies were too low, by 0.45 eV on average (17%; DD-r²SCAN's missed by 12% and HISS's by 11%) and by up to 1.3 in ZnO, though changes over 0.2 eV within a host all had the right sign. Ten widths in GaN were within 11% on average, but their order was unreliable.", "cross_sections": "Missed badly. 30 of 44 got a value. The 16 that release under three times their relaxation energy were off by a median factor of 10, and by up to 10⁵. The other 14 were off by a median factor of about 6,000, and by up to 10¹⁰ or more, nearly all too low, as were all 7 at attractive centres.", "barriers": "Missed. The cross-sections' own had a value for only 11, which missed by 0.02 eV on average, or as much as their size. Of the 16 classical barriers on the curves, 8 were under 0.1 eV, and the rest were 0.12 to 2.3 eV. So a high barrier or a small cross-section here doesn't show that the real capture is slow."}, "known_error": "A random sample, of 69 levels of 25 defects, was repeated in HSE06 in a cell about twice as large, at one k-point. In gaps over 2 eV the levels moved by 0.3% of the gap on average, the relaxation energies by 1.5% of their mean and the barriers by 5% of theirs. In narrower gaps those were 1.3%, 7% and 27%, the last mostly in a few cases. Cross-sections typically moved under twofold, but at worst by over 10⁵ (in Ge). By the later, fuller set of those repeats, about one in nine distances between the minima, and one in seven Huang–Rhys factors, moved by 10% or more. Searching 26 crossings in all coordinates changed their barriers by about 20% of their mean, and lowered 5 by over 0.1 eV. In a small cell, VASP's HSE06 repeated 172 sums of the two relaxation energies to 0.3% of their mean in the wider gaps, and to 0.5% in the narrower. In one more it ended in another electronic state, and was 55% higher. A barrier that rests on an extended curve is rough. Searching 47 defects again, with three times the random moves, found a state that was over 0.1 eV lower at 5 of their 154 stable charges (3%), all in oxides.", "definitions": "Q is the mass-weighted distance along the straight line from the higher charge's minimum (x = 0) to the lower's (x = 1). A charge's relaxation energy is its energy at the other's structure above its own minimum. Its phonon energy is from the cell's curvature along Q about that minimum, and its Huang–Rhys factor counts the phonons in its relaxation. A barrier on the curves is the least classical energy at which the two states meet, with the carrier at its band's edge. Tunnelling or a crossing off the line can make a real activation energy far lower, and a repulsive centre's field adds to it. Marcus's is (released − λ)²/4λ, for the mean relaxation energy λ, where the two are within twofold. A capture is inverted if it releases more than the final charge's relaxation energy. Light's energies are vertical ones, between the level and that band's edge. They're given where they lie in the gap and both charges keep the carrier on the defect, and don't show that it glows. A width is at half height, for a Gaussian. It takes one vibration along the line for all those in the cell, and so is narrower than they would give wherever soft and stiff ones both take part. A cross-section is for direct capture by many phonons alone, into one final structure, and is the coefficient over √(3kT/m), with the density-of-states mass. It leaves out capture through excited or hydrogen-like states, other vibrations, Auger capture and light, so a real one can be far larger. The carrier is taken to be in its band, though many oxides trap holes by themselves. A host's atom between the sites, with an empty site beside it, has sometimes just swung aside by about 1 Å, with its bonds whole. A small v is a vacancy.", "band_gap_eV": {"HSE06": 5.29, "DD-r²SCAN": 5.59, "HISS": 6.02, "r²SCAN": 4.36}, "level_above_valence_band_eV": {"HSE06": 1.4, "DD-r²SCAN": 1.63, "HISS": 1.62, "r²SCAN": 1.04}, "distance_between_the_minima_u½Å": {"HSE06": 0.19, "DD-r²SCAN": 0.2, "HISS": 0.19, "r²SCAN": 0.2}, "longest_move_of_an_atom_Å": {"HSE06": 0.02, "DD-r²SCAN": 0.02, "HISS": 0.02, "r²SCAN": 0.02}, "states": [{"charge": 1, "net_spin_μB": 2, "structure_in_HSE06": "One Mn lies on a 4-fold site of C, with 12 C at 1.77 to 2.56 Å. Only an atom's twelve nearest neighbours are counted, and others may be as near as the last.", "relaxation_energy_eV": {"HSE06": 0.06, "DD-r²SCAN": 0.06, "HISS": 0.06, "r²SCAN": 0.06}, "phonon_energy_meV": {"HSE06": 111, "DD-r²SCAN": 111, "HISS": 113, "r²SCAN": 109}, "Huang_Rhys_factor": {"HSE06": 0.5, "DD-r²SCAN": 0.53, "HISS": 0.49, "r²SCAN": 0.51}}, {"charge": 0, "net_spin_μB": 1, "structure_in_HSE06": "One Mn lies on a 4-fold site of C, with 12 C at 1.75 to 2.57 Å. Only an atom's twelve nearest neighbours are counted, and others may be as near as the last.", "relaxation_energy_eV": {"HSE06": 0.06, "DD-r²SCAN": 0.06, "HISS": 0.06, "r²SCAN": 0.06}, "phonon_energy_meV": {"HSE06": 113, "DD-r²SCAN": 113, "HISS": 116, "r²SCAN": 111}, "Huang_Rhys_factor": {"HSE06": 0.5, "DD-r²SCAN": 0.53, "HISS": 0.49, "r²SCAN": 0.51}}], "electron_capture": {"reaction": "Mn_C(+1) + e⁻ → Mn_C(0)", "centre": "attractive", "energy_released_eV": {"HSE06": 3.9, "DD-r²SCAN": 3.96, "HISS": 4.39, "r²SCAN": 3.32}, "barrier_rests_on_an_extended_curve_in": "DD-r²SCAN and HISS", "barrier_on_the_curves_eV": {"HSE06": "over 2.5", "DD-r²SCAN": "over 2.5", "HISS": "over 2.5", "r²SCAN": "over 2.5"}, "Marcus's_barrier_eV": {"HSE06": "over 2.5", "DD-r²SCAN": "over 2.5", "HISS": "over 2.5", "r²SCAN": "over 2.5"}, "emitted_light_eV": {"HSE06": 3.84, "DD-r²SCAN": 3.9, "HISS": 4.34, "r²SCAN": 3.26}, "its_width_at_0_K_eV": {"HSE06": 0.19, "DD-r²SCAN": 0.19, "HISS": 0.19, "r²SCAN": 0.19}, "absorbed_light_that_frees_the_carrier_eV": {"HSE06": 3.95, "DD-r²SCAN": 4.02, "HISS": 4.45, "r²SCAN": 3.38}, "doubts_on_the_cross_section": "In HSE06 the capture releases over three times its relaxation energy, where one vibration gives far too little, and other routes usually take over. An attractive centre often captures much faster through its hydrogen-like states.", "direct_multiphonon_cross_section_at_300_K_cm²": {"HSE06": "under 1e-24", "DD-r²SCAN": "under 1e-24", "HISS": "under 1e-24", "r²SCAN": "under 1e-24"}, "in_HSE06": {"coupling_eV_per_u½Å": 0.013, "coupling_taken_at": "Mn_C(0)", "Sommerfeld_factor_at_300_K": 17.0}}, "hole_capture": {"reaction": "Mn_C(0) + h⁺ → Mn_C(+1)", "centre": "neutral", "energy_released_eV": {"HSE06": 1.4, "DD-r²SCAN": 1.63, "HISS": 1.62, "r²SCAN": 1.04}, "barrier_on_the_curves_eV": {"HSE06": "over 2.5", "DD-r²SCAN": "over 2.5", "HISS": "over 2.5", "r²SCAN": "over 2.5"}, "Marcus's_barrier_eV": {"HSE06": "over 2.5", "DD-r²SCAN": "over 2.5", "HISS": "over 2.5", "r²SCAN": "over 2.5"}, "emitted_light_eV": {"HSE06": 1.34, "DD-r²SCAN": 1.57, "HISS": 1.57, "r²SCAN": 0.98}, "its_width_at_0_K_eV": {"HSE06": 0.18, "DD-r²SCAN": 0.19, "HISS": 0.19, "r²SCAN": 0.18}, "absorbed_light_that_frees_the_carrier_eV": {"HSE06": 1.45, "DD-r²SCAN": 1.69, "HISS": 1.68, "r²SCAN": 1.09}, "doubts_on_the_cross_section": "In HSE06 the capture releases over three times its relaxation energy, where one vibration gives far too little, and other routes usually take over. The coupling along the line is very weak, as it is where symmetry forbids it, so other vibrations, or a band just past the edge, may carry the capture.", "direct_multiphonon_cross_section_at_300_K_cm²": {"HSE06": "under 1e-24", "DD-r²SCAN": "under 1e-24", "HISS": "under 1e-24", "r²SCAN": "under 1e-24"}, "in_HSE06": {"coupling_eV_per_u½Å": 0.0002, "coupling_taken_at": "Mn_C(0)", "Sommerfeld_factor_at_300_K": 1.0}}, "agreement_between_methods": {"the_level_lies": {"in the gap's lower half": "HSE06, DD-r²SCAN, HISS and r²SCAN"}, "the_lower_barrier_on_the_curves_is": {"neither, within 0.05 eV or both too high": "HSE06, DD-r²SCAN, HISS and r²SCAN"}, "the_electron's_capture_is": {"inverted": "HSE06, DD-r²SCAN, HISS and r²SCAN"}, "the_hole's_capture_is": {"inverted": "HSE06, DD-r²SCAN, HISS and r²SCAN"}, "range_of_λ_among_the_hybrids_as_percent_of_its_mean": 6}, "atoms_in_HSE06": {"orbital_that_takes_the_carrier": "By Löwdin's projections at x = 0.5 and one k-point, which can make like atoms differ, it has 89% on Mn1 (mostly d), and 0% on the half of the atoms that is furthest from the defect.", "bonds_and_near_distances_that_change_most_Å_from_+1_to_0": ["C4–Mn1 1.768 → 1.754", "C3–Mn1 1.768 → 1.754", "C1–Mn1 1.768 → 1.754", "C2–Mn1 1.768 → 1.754", "C6–Mn1 2.561 → 2.552", "C5–Mn1 2.561 → 2.552"], "columns": "atom | place at x = 0, in Å from the defect's middle | move to x = 1, in Å | moments at x = 0 and 1, in μB", "nearest_atoms": ["Mn1 | 0.00 0.00 0.00 | 0.00 0.00 0.00 | 2.08 1.00", "C1 | 1.02 -1.02 -1.02 | 0.00 0.01 0.01 | -0.03 -0.01", "C2 | 1.02 1.02 1.02 | 0.00 -0.01 -0.01 | -0.03 -0.01", "C3 | -1.02 -1.02 1.02 | 0.00 0.01 -0.01 | -0.03 -0.01", "C4 | -1.02 1.02 -1.02 | 0.00 -0.01 0.01 | -0.03 -0.01", "C5 | -0.01 1.81 -1.81 | 0.00 -0.01 0.01 | 0.01 0.01", "C6 | 0.00 -1.81 -1.81 | 0.00 0.01 0.01 | 0.01 0.01"]}, "curves_in_HSE06": {"columns": "x | Q in u½Å | the cell's energy in eV above its own minimum, of Mn_C(+1) | of Mn_C(0). Brackets mark a point that the curve leaves out, as one charge's electrons are changing their state there or before it, and a dash one that wasn't obtained.", "points": ["-7.12 | -1.37 | 2.590 | 3.485", "-5.17 | -1.00 | 1.392 | 2.048", "-3.35 | -0.65 | 0.594 | 1.033", "-1.60 | -0.31 | 0.137 | 0.374", "0.00 | 0.00 | 0.000 | 0.056", "0.50 | 0.10 | 0.014 | 0.014", "1.00 | 0.19 | 0.055 | 0.000", "2.58 | 0.50 | 0.370 | 0.143", "4.22 | 0.81 | 1.008 | 0.605", "5.88 | 1.13 | 1.979 | 1.405", "7.60 | 1.47 | 3.351 | 2.605"]}, "host_crystal": {"primitive_cell_Å": ["0.0000 1.7799 -1.7799", "-1.7799 -1.7799 0.0000", "0.0000 1.7799 1.7799"], "supercell_matrix": [[-3, 0, 3], [-3, 0, -3], [-3, -6, -3]], "nearest_image_Å": 10.7, "means_over_directions_in_r²SCAN": {"optical_permittivity": 5.78, "static_permittivity": 5.78}, "masses_of_one_band_and_valley_in_HSE06": {"electron": {"density_of_states": 0.48, "harmonic_mean": 0.37}, "hole": {"density_of_states": 0.61, "harmonic_mean": 0.33}}}, "run_times": ["HSE06 relaxation and search for lower electronic states in our DFT code, 3 runs (216 atoms): 25 to 46 s each on one H100.", "HSE06 in our DFT code: both charges' relaxations, the points of both curves, and the searches for lower electronic states (216 atoms): 228 s on one H100.", "HSE06 relaxation of the perfect supercell, and band edges in the primitive cell, in our DFT code (216 atoms): 9 s on one H200.", "HSE06 electron–phonon couplings with the band edges in our DFT code (216 atoms): 103 s on one H100.", "DD-r²SCAN in our DFT code: both charges' relaxations, the points of both curves, and the searches for lower electronic states (216 atoms): 351 s on one H100.", "DD-r²SCAN relaxation of the perfect supercell, and band edges in the primitive cell, in our DFT code (216 atoms): 12 s on one H200.", "HISS in our DFT code: both charges' relaxations, the points of both curves, and the searches for lower electronic states (216 atoms): 341 s on one H100.", "HISS relaxation of the perfect supercell, and band edges in the primitive cell, in our DFT code (216 atoms): 27 s on one H200.", "r²SCAN in our DFT code: both charges' relaxations, the points of both curves, and the searches for lower electronic states (216 atoms): 1,473 s on 32 vCPUs (AMD EPYC 9755).", "r²SCAN relaxation of the perfect supercell, and band edges in the primitive cell, in our DFT code (216 atoms): 27 s on 32 vCPUs (Intel Xeon)."]}